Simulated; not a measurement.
{"series": "Wurtzites with 4 P on anion sites, in a cell of 48 formula units, stress-free", "what_changes": "the host", "about": "These values are gathered from the members' own records, and the series may have further members that aren't given here. A pair of members is compared in the methods that have both. The methods disagree on it if two put it in opposite orders, each by more than any stated margin, and it's otherwise too close to tell if one is within that margin. Signs are counted likewise. A percentage is null where the mean size is within the margin. Agreement between methods doesn't show that they're right.", "quantities": [{"quantity": "the rock salt phase's energy over the wurtzite phase's, in meV per formula unit", "methods_and_checks": ["DFT, from structures that the learned potential PET-MAD proposed. Each semilocal functional has its own relaxations, and any other method is a single point on those of r²SCAN+rVV10. Rock salt's cations are always quasi-random. The nearest checks against measurements follow, for r²SCAN+rVV10. The dopant's share past which rock salt is lower than wurtzite, against where it first appears in films: 33% off on 4 values (mark 25%). This missed our marks. It's 49% against 35 to 40% in AlScN, 37% against 58% in ZnMgO, and 19% against 30% in AlCrN."], "members": [{"member": "AlN", "r²SCAN+rVV10": 445.7, "r²SCAN": 483.6, "PBEsol": 339.9, "LDA": 334.2, "HSE06": 436.5}, {"member": "GaN", "note": "No value, as the rock salt phase distorted past our own limit of 0.40 Å rms."}, {"member": "Al0.75Sc0.25N", "r²SCAN+rVV10": 293.7, "r²SCAN": 330.9, "PBEsol": 202.8, "LDA": 190.6, "HSE06": 296.0}, {"member": "Al0.67Sc0.33N", "r²SCAN+rVV10": 218.5, "r²SCAN": 259.4, "PBEsol": 132.6, "LDA": 115.8, "HSE06": 226.4}], "agreement": {"margin": 2.0, "all methods": {"on_each_member's_sign": {"agree": 3, "disagree": 0}, "on_each_pair's_order": {"agree": 3, "disagree": 0}}, "r²SCAN against r²SCAN+rVV10": {"on_each_member's_sign": {"agree": 3, "disagree": 0}, "on_each_pair's_order": {"agree": 3, "disagree": 0}, "mean_difference": 38.7, "mean_absolute_difference_as_percent_of_the_mean_size": 12.1, "mean_absolute_difference_in_changes_between_members_as_percent_of_their_mean_size": 1.6}, "PBEsol against r²SCAN+rVV10": {"on_each_member's_sign": {"agree": 3, "disagree": 0}, "on_each_pair's_order": {"agree": 3, "disagree": 0}, "mean_difference": -94.2, "mean_absolute_difference_as_percent_of_the_mean_size": 29.5, "mean_absolute_difference_in_changes_between_members_as_percent_of_their_mean_size": 8.8}, "LDA against r²SCAN+rVV10": {"on_each_member's_sign": {"agree": 3, "disagree": 0}, "on_each_pair's_order": {"agree": 3, "disagree": 0}, "mean_difference": -106.0, "mean_absolute_difference_as_percent_of_the_mean_size": 33.1, "mean_absolute_difference_in_changes_between_members_as_percent_of_their_mean_size": 3.9}, "HSE06 against r²SCAN+rVV10": {"on_each_member's_sign": {"agree": 3, "disagree": 0}, "on_each_pair's_order": {"agree": 3, "disagree": 0}, "mean_difference": 0.333, "mean_absolute_difference_as_percent_of_the_mean_size": 2.0, "mean_absolute_difference_in_changes_between_members_as_percent_of_their_mean_size": 7.5}}}, {"quantity": "the wurtzite phase's gap, in eV", "methods_and_checks": ["DFT, from structures that the learned potential PET-MAD proposed. Each semilocal functional has its own relaxations, and any other method is a single point on those of r²SCAN+rVV10. The gap counts a defect's level. The nearest checks against measurements follow. The HSE06 gap, against AlScN, AlBN, AlYN and ZnMgO films: 12% off on 13 values (mark 10%); the changes are 39% off; 7 of 8 go the right way. This missed our marks."], "members": [{"member": "AlN", "r²SCAN+rVV10": 4.01, "r²SCAN": 4.03, "PBEsol": 3.28, "LDA": 3.5, "HSE06": 4.62}, {"member": "GaN", "r²SCAN+rVV10": 2.01, "r²SCAN": 2.0, "PBEsol": 1.53, "LDA": 1.73, "HSE06": 2.8}, {"member": "Al0.75Sc0.25N", "r²SCAN+rVV10": 2.19, "r²SCAN": 2.22, "PBEsol": 1.78, "LDA": 1.71, "HSE06": 2.82}, {"member": "Al0.67Sc0.33N", "r²SCAN+rVV10": 2.25, "r²SCAN": 2.28, "PBEsol": 1.86, "LDA": 1.78, "HSE06": 2.9}], "agreement": {"margin": 0.03, "all methods": {"on_each_member's_sign": {"agree": 4, "disagree": 0}, "on_each_pair's_order": {"agree": 5, "disagree": 0, "too_close_to_tell": 1}}, "r²SCAN against r²SCAN+rVV10": {"on_each_member's_sign": {"agree": 4, "disagree": 0}, "on_each_pair's_order": {"agree": 6, "disagree": 0}, "mean_difference": 0.0175, "mean_absolute_difference_as_percent_of_the_mean_size": 0.9, "mean_absolute_difference_in_changes_between_members_as_percent_of_their_mean_size": 2.1}, "PBEsol against r²SCAN+rVV10": {"on_each_member's_sign": {"agree": 4, "disagree": 0}, "on_each_pair's_order": {"agree": 6, "disagree": 0}, "mean_difference": -0.502, "mean_absolute_difference_as_percent_of_the_mean_size": 19.2, "mean_absolute_difference_in_changes_between_members_as_percent_of_their_mean_size": 18.0}, "LDA against r²SCAN+rVV10": {"on_each_member's_sign": {"agree": 4, "disagree": 0}, "on_each_pair's_order": {"agree": 5, "disagree": 0, "too_close_to_tell": 1}, "mean_difference": -0.435, "mean_absolute_difference_as_percent_of_the_mean_size": 16.6, "mean_absolute_difference_in_changes_between_members_as_percent_of_their_mean_size": 11.6}, "HSE06 against r²SCAN+rVV10": {"on_each_member's_sign": {"agree": 4, "disagree": 0}, "on_each_pair's_order": {"agree": 5, "disagree": 0, "too_close_to_tell": 1}, "mean_difference": 0.67, "mean_absolute_difference_as_percent_of_the_mean_size": 25.6, "mean_absolute_difference_in_changes_between_members_as_percent_of_their_mean_size": 9.2}}}, {"quantity": "the barrier to uniform reversal by the layered hexagonal structure, in meV per formula unit", "methods_and_checks": ["DFT, from structures that the learned potential PET-MAD proposed. Each semilocal functional has its own relaxations, and any other method is a single point on those of r²SCAN+rVV10. A barrier is its top over the starting state, so it leaves out the larger climb from any lower structure on the way. Barriers have no measured values. The nearest checks against measurements follow, for r²SCAN+rVV10. The steepest slope of a uniform reversal's energy against its polarisation, in stress-free cells, against alloy films' coercive fields: 4.0 times as large on 9 values (mark 50%). This missed our marks. In clamped AlScN it's 6 times. Films switch by nuclei and moving walls. That slope's relative changes, against those of coercive fields: the changes are 39% off; 12 of 14 go the right way. This met our marks."], "members": [{"member": "AlN", "r²SCAN+rVV10": 357.1, "r²SCAN": 365.0, "PBEsol": 316.6, "LDA": 320.7, "HSE06": 357.3}, {"member": "GaN", "r²SCAN+rVV10": 525.0, "r²SCAN": 525.8, "PBEsol": 497.6, "LDA": 518.1, "HSE06": 522.8}, {"member": "Al0.75Sc0.25N", "r²SCAN+rVV10": 217.1, "r²SCAN": 225.4, "PBEsol": 173.6, "LDA": 170.1, "HSE06": 216.3}, {"member": "Al0.67Sc0.33N", "r²SCAN+rVV10": 191.8, "r²SCAN": 201.4, "PBEsol": 146.8, "LDA": 140.3, "HSE06": 193.2}], "agreement": {"margin": 2.0, "all methods": {"on_each_member's_sign": {"agree": 4, "disagree": 0}, "on_each_pair's_order": {"agree": 6, "disagree": 0}}, "r²SCAN against r²SCAN+rVV10": {"on_each_member's_sign": {"agree": 4, "disagree": 0}, "on_each_pair's_order": {"agree": 6, "disagree": 0}, "mean_difference": 6.65, "mean_absolute_difference_as_percent_of_the_mean_size": 2.1, "mean_absolute_difference_in_changes_between_members_as_percent_of_their_mean_size": 2.4}, "PBEsol against r²SCAN+rVV10": {"on_each_member's_sign": {"agree": 4, "disagree": 0}, "on_each_pair's_order": {"agree": 6, "disagree": 0}, "mean_difference": -39.1, "mean_absolute_difference_as_percent_of_the_mean_size": 12.1, "mean_absolute_difference_in_changes_between_members_as_percent_of_their_mean_size": 4.9}, "LDA against r²SCAN+rVV10": {"on_each_member's_sign": {"agree": 4, "disagree": 0}, "on_each_pair's_order": {"agree": 6, "disagree": 0}, "mean_difference": -35.5, "mean_absolute_difference_as_percent_of_the_mean_size": 11.0, "mean_absolute_difference_in_changes_between_members_as_percent_of_their_mean_size": 12.7}, "HSE06 against r²SCAN+rVV10": {"on_each_member's_sign": {"agree": 4, "disagree": 0}, "on_each_pair's_order": {"agree": 6, "disagree": 0}, "mean_difference": -0.35, "mean_absolute_difference_as_percent_of_the_mean_size": 0.4, "mean_absolute_difference_in_changes_between_members_as_percent_of_their_mean_size": 1.0}}}, {"quantity": "the barrier on the lowest free path found, in meV per formula unit", "methods_and_checks": ["DFT, from structures that the learned potential PET-MAD proposed. Each semilocal functional has its own relaxations, and any other method is a single point on those of r²SCAN+rVV10. A barrier is its top over the starting state, so it leaves out the larger climb from any lower structure on the way. On a free path the rows of atoms needn't reverse in step, so its barrier depends on the cell's size. The main method is r²SCAN+rVV10. The other methods have only the saddle that is highest in the main one. Barriers have no measured values. The nearest checks against measurements follow, for r²SCAN+rVV10. The steepest slope of a uniform reversal's energy against its polarisation, in stress-free cells, against alloy films' coercive fields: 4.0 times as large on 9 values (mark 50%). This missed our marks. In clamped AlScN it's 6 times. Films switch by nuclei and moving walls. That slope's relative changes, against those of coercive fields: the changes are 39% off; 12 of 14 go the right way. This met our marks."], "members": [{"member": "AlN", "r²SCAN+rVV10": 85.7, "r²SCAN": 82.6, "PBEsol": 83.8, "LDA": 86.8, "HSE06": 83.4}, {"member": "GaN", "r²SCAN+rVV10": 125.3, "r²SCAN": 118.5, "PBEsol": 118.1, "LDA": 126.0, "HSE06": 115.6}, {"member": "Al0.75Sc0.25N", "r²SCAN+rVV10": 71.7, "r²SCAN": 69.5, "PBEsol": 67.5, "LDA": 69.4, "HSE06": 69.3}, {"member": "Al0.67Sc0.33N", "r²SCAN+rVV10": 57.0, "r²SCAN": 54.7, "PBEsol": 56.0, "LDA": 57.4, "HSE06": 54.3}], "agreement": {"margin": 2.0, "all methods": {"on_each_member's_sign": {"agree": 4, "disagree": 0}, "on_each_pair's_order": {"agree": 6, "disagree": 0}}, "r²SCAN against r²SCAN+rVV10": {"on_each_member's_sign": {"agree": 4, "disagree": 0}, "on_each_pair's_order": {"agree": 6, "disagree": 0}, "mean_difference": -3.6, "mean_absolute_difference_as_percent_of_the_mean_size": 4.2, "mean_absolute_difference_in_changes_between_members_as_percent_of_their_mean_size": 6.7}, "PBEsol against r²SCAN+rVV10": {"on_each_member's_sign": {"agree": 4, "disagree": 0}, "on_each_pair's_order": {"agree": 6, "disagree": 0}, "mean_difference": -3.58, "mean_absolute_difference_as_percent_of_the_mean_size": 4.2, "mean_absolute_difference_in_changes_between_members_as_percent_of_their_mean_size": 9.5}, "LDA against r²SCAN+rVV10": {"on_each_member's_sign": {"agree": 4, "disagree": 0}, "on_each_pair's_order": {"agree": 6, "disagree": 0}, "mean_difference": -0.025, "mean_absolute_difference_as_percent_of_the_mean_size": 1.3, "mean_absolute_difference_in_changes_between_members_as_percent_of_their_mean_size": 4.8}, "HSE06 against r²SCAN+rVV10": {"on_each_member's_sign": {"agree": 4, "disagree": 0}, "on_each_pair's_order": {"agree": 6, "disagree": 0}, "mean_difference": -4.28, "mean_absolute_difference_as_percent_of_the_mean_size": 5.0, "mean_absolute_difference_in_changes_between_members_as_percent_of_their_mean_size": 10.3}}}, {"quantity": "the polarisation that reverses by the layered hexagonal structure, in μC/cm²", "methods_and_checks": ["DFT, from structures that the learned potential PET-MAD proposed. Each semilocal functional has its own relaxations, and any other method is a single point on those of r²SCAN+rVV10. The nearest checks against measurements follow, for r²SCAN+rVV10. The polarisation, against the remanent one of AlScN, AlBN, AlYN, AlGdN, GaScN and ZnMgO films: 7% off on 15 values (mark 10%); the changes are 37% off; 6 of 6 go the right way. This met our marks."], "members": [{"member": "AlN", "r²SCAN+rVV10": 127.1, "r²SCAN": 127.0, "PBEsol": 126.1, "LDA": 128.2}, {"member": "GaN", "r²SCAN+rVV10": 129.3, "r²SCAN": 128.7, "PBEsol": 128.9, "LDA": 131.6}, {"member": "Al0.75Sc0.25N", "r²SCAN+rVV10": 105.2, "r²SCAN": 105.4, "PBEsol": 103.6, "LDA": 104.7}, {"member": "Al0.67Sc0.33N", "r²SCAN+rVV10": 105.0, "r²SCAN": 105.2, "PBEsol": 103.8, "LDA": 105.0}], "agreement": {"margin": 0.3, "all methods": {"on_each_member's_sign": {"agree": 4, "disagree": 0}, "on_each_pair's_order": {"agree": 5, "disagree": 0, "too_close_to_tell": 1}}, "r²SCAN against r²SCAN+rVV10": {"on_each_member's_sign": {"agree": 4, "disagree": 0}, "on_each_pair's_order": {"agree": 5, "disagree": 0, "too_close_to_tell": 1}, "mean_difference": -0.075, "mean_absolute_difference_as_percent_of_the_mean_size": 0.2, "mean_absolute_difference_in_changes_between_members_as_percent_of_their_mean_size": 2.8}, "PBEsol against r²SCAN+rVV10": {"on_each_member's_sign": {"agree": 4, "disagree": 0}, "on_each_pair's_order": {"agree": 5, "disagree": 0, "too_close_to_tell": 1}, "mean_difference": -1.05, "mean_absolute_difference_as_percent_of_the_mean_size": 0.9, "mean_absolute_difference_in_changes_between_members_as_percent_of_their_mean_size": 4.0}, "LDA against r²SCAN+rVV10": {"on_each_member's_sign": {"agree": 4, "disagree": 0}, "on_each_pair's_order": {"agree": 5, "disagree": 0, "too_close_to_tell": 1}, "mean_difference": 0.725, "mean_absolute_difference_as_percent_of_the_mean_size": 0.8, "mean_absolute_difference_in_changes_between_members_as_percent_of_their_mean_size": 10.0}}}]}